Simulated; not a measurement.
{"title": "C(CH₃)₃* → H* + CH₂C(CH₃)₂(g), at the two atoms of one dimer (Ge–C(CH₃)₃ and Ge–H) on otherwise H-covered Si(001)-2×1, with its top layer of Ge", "sort": "β-hydride elimination", "process": "epitaxy on Si from the vapour, or its doping, pretreatment or contamination", "equation": "C(CH₃)₃* → H* + CH₂C(CH₃)₂(g)", "surface": "H-covered Si(001)-2×1, with its top layer of Ge: rows of dimers, eight to a cell. Each dangling bond bears H, except at the reacting site. The site is the two atoms of one dimer (Ge and Ge), of which the first bears C(CH₃)₃ and the second H. In the equation, * marks a group on the surface.", "series": [{"series": "β-hydride elimination, as the reaction changes (crystal: Si; face: (001)-2×1; cover of the other sites: H; site: the two atoms of one dimer; other atom's group: H; top layers: with its top layer of Ge)", "what_changes": "the reaction", "here": "C(CH₃)₃* → H* + CH₂C(CH₃)₂(g), at the two atoms of one dimer (Ge–C(CH₃)₃ and Ge–H)"}, {"series": "β-hydride elimination, as the top layers change (reaction: C(CH₃)₃* → H* + CH₂C(CH₃)₂(g); crystal: Si; face: (001)-2×1; cover of the other sites: H; site: the two atoms of one dimer; other atom's group: H)", "what_changes": "the top layers", "here": "with its top layer of Ge, at the two atoms of one dimer (Ge–C(CH₃)₃ and Ge–H)"}, {"series": "β-hydride elimination, as the cover of the other sites changes (reaction: C(CH₃)₃* → H* + CH₂C(CH₃)₂(g); crystal: Si; face: (001)-2×1; other atom's group: H; top layers: with its top layer of Ge; at the two atoms of one dimer (Ge–C(CH₃)₃ and Ge–H))", "what_changes": "the cover of the other sites", "here": "H"}], "method": {"slab": "The slab has 7 atomic layers, and was built at the bulk's r²SCAN+rVV10 lattice constants. Its lowest two layers are held, as is the underside's ending of H. The top's reconstruction and cover were chosen, and weren't tested against others. For this record DFT relaxed all but the 64 held atoms of the slab's 172 (Ge₁₆Si₉₆C₄H₅₆), in a periodic cell of 15.37 by 15.37 Å at 90° (2.36 nm²) that is 27.5 Å high.", "dft": "Plane-wave PAW DFT in our DFT code, with a cutoff of 510 eV (around which the plane waves fade out), the single k-point (0.25, 0.25), Gaussian smearing of 0.02 eV and a dipole correction. Each gas is one molecule in a box, at the same cutoff. Structures were converged on r²SCAN+rVV10's own forces, to 0.03 eV/Å unless a doubt says otherwise, by our optimiser, in which a learned potential only chooses the next point. Each energy is then a single point with a search for lower electronic states, magnetic ones included. The values in HSE06-D3(BJ), rev-vdW-DF2, RPBE and ωB97M-V are such single points on r²SCAN+rVV10's structures, and not those methods' own minima or saddles. RPBE has no dispersion term, so can put a state that dispersion binds, as it does a large adsorbed molecule, far too high. The values on a finer k-mesh are single points on the same structures. VASP 6.6.1 repeated r²SCAN+rVV10's single points, with its own PAW datasets and a cutoff of 600 eV.", "search": "Paths were searched with the potential PET-MAD (PET-MAD-S 1.6, learned from r²SCAN without spin), with D3(BJ) added. From 3 choices of reacting atoms it relaxed 304 poses with the bonds half made, tried to climb from 22 of them to saddles, and drove the bonds from 30 other starts, and found 9 paths, repeats included. 5 of the lowest paths were then tried in DFT. A path, or another reaction altogether, may exist.", "zero_point_terms": "They are harmonic, from the vibrations of 18 atoms at and around the reacting bonds, with all the others held. Each is for r²SCAN+rVV10's own states, and needn't suit a method whose value is between others.", "warnings": "The optimiser's points go through the program's interface for dynamics, which can warn of a trajectory's energy whenever the search jumps to an unrelated structure. A real change of electronic state at a given structure shows against its single point, and is then listed as a doubt."}, "known_errors": ["Too few measurements were found to check this sort of step. Against 2 barriers to ethylene's leaving from ethyl groups on Si(001), with and without Ge, with zero-point terms added and the lowest of our mechanisms for each, r²SCAN+rVV10 was off by 0.06 eV on average (3% of their mean size), and too high in 1. On the same structures the error was 0.17 eV (9%) in HSE06-D3(BJ), 0.16 eV (8%) in rev-vdW-DF2, 0.59 eV (31%) in RPBE. Both references rest on desorption peaks with an assumed prefactor, and are uncertain by about 15%.", "In 94 random steps of this kind, a second search with two to four times the tries found a path more than 0.1 eV lower, or one with no barrier, in 6, where barriers averaged 1.0 eV. Six slower ones hadn't ended, and neither search can find a mechanism that wasn't among its routes.", "On our structures, mostly of non-metals, VASP's single points repeated 133 of r²SCAN+rVV10's barriers to 0.008 eV on average (1% of their mean size), and 159 reaction energies to 0.012 eV (1%). A finer k-mesh moved such values by under 0.01 eV on average (under 1%), and by 0.17 eV at most.", "Energies are electronic ones, extrapolated to no smearing, with no zero-point, thermal or entropy terms and no spin–orbit coupling. They hold for this slab and coverage, and the slab's size wasn't varied for this case."], "reacting_bonds": {"where_the_product's_search_began": "the group's β H atom goes to the Ge atom that bore the alkyl", "bonds_to_form": ["H167–Ge11"], "bonds_to_break": ["C165–H167", "Ge11–C160"], "bonds_free_to_break_or_stay": ["Ge11–C165"]}, "outcome": "No path for this step was found, so the barrier is unknown. One search ended thus: “The search hadn't ended after 540 DFT calculations.” The product is the lowest that a separate search with the potential found, relaxed by DFT.", "values": [{"quantity": "barrier", "definition": "No path was found.", "eV": null}, {"quantity": "reaction energy", "definition": "The energy of the products apart less that of the surface before the step. It's negative where the step releases energy.", "eV": {"r²SCAN+rVV10": 1.29, "HSE06-D3(BJ)": 1.41, "rev-vdW-DF2": 1.19, "RPBE": 0.31, "ωB97M-V": 1.34, "r²SCAN+rVV10 on a finer k-mesh": 1.29, "r²SCAN+rVV10 in VASP": 1.31}, "agreement": "The slab's 4 methods with dispersion agree on the sign, and span 0.22 eV, or 17% of r²SCAN+rVV10's value. RPBE, without dispersion, has the same sign as r²SCAN+rVV10.", "zero_point_term_to_add_eV": {"r²SCAN+rVV10": -0.18}}], "states": {"about": "All of these are r²SCAN+rVV10's, unless a key names another method. An atom's number is its place in the cell, and a bonded neighbour is any atom within about 1.3 times the sum of the covalent radii, which at a saddle can be a mere contact. Energies count from the surface before the step, with any arriving gas far away. Stiff vibrations are the harmonic ones above 1300 cm⁻¹, of the atoms around the reacting bonds alone. Bader's charges are left out where their basins were doubtful, and on a slab with covalent bonds between like atoms, where their signs can mislead. Löwdin's are on another scale, and are too positive by the electrons that their orbitals miss, as their mean shows. A slab's gap and edges are those of the whole thin slab at its k-points, surface states and underside included, so they aren't the material's own. Those points omit Γ, so they can overstate even the slab's gap, and serve only to compare states. Where a molecule has no bound empty level, its LUMO is a state of its box. The dipole is the whole cell's, and is positive where its positive end is on top.", "in_order": [{"state": "the surface before the step", "is": "a minimum", "energy_eV": 0.0, "lengths_Å": {"H167–Ge11": 3.03, "C165–H167": 1.09, "Ge11–C160": 2.02, "Ge11–C165": 2.9}, "bonded_neighbours_Å": {"Ge11": "C160 2.02, Si23 2.39, Si27 2.40, Ge12 2.50", "C160": "C161 1.52, C169 1.52, C165 1.53, Ge11 2.02", "C165": "H168 1.09, H167 1.09, H166 1.10, C160 1.53", "H167": "C165 1.09"}, "loewdin_charges_e": {"Ge11": 0.19, "C160": -0.05, "C165": -0.45, "H167": 0.18, "mean of all atoms": 0.04}, "gap_eV": {"r²SCAN+rVV10": 2.0, "HSE06-D3(BJ)": 2.46}, "band_edges_from_the_vacuum_eV": {"r²SCAN+rVV10": {"highest_filled": -5.16, "lowest_empty": -3.15}, "HSE06-D3(BJ)": {"highest_filled": -5.39, "lowest_empty": -2.93}}, "dipole_e_Å": 0.42}, {"state": "the surface after the step", "is": "a minimum", "lengths_Å": {"H167–Ge11": 1.54}, "stiff_vibrations_per_cm": [2063, 2068], "bonded_neighbours_Å": {"Ge11": "H167 1.54, Si23 2.38, Si27 2.38, Ge12 2.49", "H167": "Ge11 1.54"}, "loewdin_charges_e": {"Ge11": 0.05, "H167": -0.01, "mean of all atoms": 0.04}, "gap_eV": {"r²SCAN+rVV10": 2.01, "HSE06-D3(BJ)": 2.47}, "band_edges_from_the_vacuum_eV": {"r²SCAN+rVV10": {"highest_filled": -5.29, "lowest_empty": -3.28}, "HSE06-D3(BJ)": {"highest_filled": -5.52, "lowest_empty": -3.05}}, "dipole_e_Å": 0.25}, {"state": "the leaving gas", "is": "a molecule of C₄H₈", "bonded_neighbours_Å": {"C160": "C165 1.33, C169 1.50, C161 1.50", "C165": "H166 1.08, H168 1.08, C160 1.33"}, "loewdin_charges_e": {"C160": 0.1, "C165": -0.36, "mean of all atoms": 0.04}, "homo_lumo_gap_eV": {"r²SCAN+rVV10": 5.79, "HSE06-D3(BJ)": 6.19}}]}, "structures": {"about": "Positions in Å of the reacting groups and the atoms that hold them, with the vacuum along +z. The slab is periodic in its plane, so two bonded atoms may be printed a cell apart. The minima and saddles are r²SCAN+rVV10's.", "the surface before the step": "Ge11 8.40 7.66 15.13; Ge12 10.90 7.69 15.03; Si23 7.80 5.78 13.78; Si27 7.78 9.58 13.82; C160 7.73 7.50 17.02; C161 6.38 6.79 16.97; H162 5.93 6.75 17.97; H163 5.68 7.32 16.32; H164 6.47 5.76 16.60; C165 8.73 6.69 17.84; H166 8.31 6.50 18.84; H167 8.95 5.72 17.39; H168 9.67 7.23 17.98; C169 7.56 8.89 17.63; H170 7.23 8.80 18.67; H171 8.49 9.45 17.63; H172 6.81 9.47 17.09", "the surface after the step": "Ge11 8.36 7.69 15.04; Ge12 10.85 7.69 15.04; Si23 7.79 5.77 13.76; Si27 7.78 9.61 13.76; H167 7.80 7.69 16.46"}, "run_times": ["relaxations with the learned potential PET-MAD and D3(BJ) (172 atoms): 54 s on 8 vCPUs (AMD EPYC).", "search for the step's paths with the learned potential PET-MAD and D3(BJ), 2 runs (172 atoms): 4,351 to 6,597 s each on 16 vCPUs (AMD EPYC, Intel Xeon).", "r²SCAN+rVV10 relaxation in our DFT code, with the learned potential PET-MAD choosing the steps, 2 runs (160 to 172 atoms): 56 to 125 s each on 16 vCPUs (AMD EPYC).", "r²SCAN+rVV10 single point in our DFT code, with a search for lower electronic states, 2 runs (160 to 172 atoms): 215 to 222 s each on 16 vCPUs (AMD EPYC, Intel Xeon).", "r²SCAN+rVV10 search for saddles and their ends in our DFT code, with the learned potential PET-MAD choosing the steps, 2 runs (172 atoms): 18,554 to 38,680 s each on 16 vCPUs (AMD EPYC, Intel Xeon).", "search for the lowest product with the learned potential PET-MAD and D3(BJ) (172 atoms): 179 s on 16 vCPUs (AMD EPYC).", "r²SCAN+rVV10 relaxation of a molecule in our DFT code, with the learned potential PET-MAD choosing the steps (12 atoms): 37 s on 8 vCPUs (AMD EPYC).", "r²SCAN+rVV10 single point of a molecule in our DFT code, with a search for lower electronic states, 2 runs (12 atoms): 47 to 62 s each on 8 vCPUs (AMD EPYC).", "rev-vdW-DF2 single point of a molecule in our DFT code, with a search for lower electronic states (12 atoms): 24 s on 8 vCPUs (AMD EPYC).", "RPBE single point of a molecule in our DFT code, with a search for lower electronic states (12 atoms): 13 s on 8 vCPUs (AMD EPYC).", "HSE06-D3(BJ) single point of a molecule in our DFT code, with a search for lower electronic states (12 atoms): 30 s on 8 vCPUs (AMD EPYC).", "ωB97M-V single point of a molecule in our DFT code, with a search for lower electronic states (12 atoms): 95 s on 8 vCPUs (AMD EPYC).", "rev-vdW-DF2 single point in our DFT code, with a search for lower electronic states, 2 runs (160 to 172 atoms): 74 to 133 s each on 16 vCPUs (AMD EPYC).", "RPBE single point in our DFT code, with a search for lower electronic states, 2 runs (160 to 172 atoms): 61 to 86 s each on 16 vCPUs (AMD EPYC).", "HSE06-D3(BJ) single point in our DFT code, with a search for lower electronic states (172 atoms): 27 s on one H100.", "ωB97M-V single point in our DFT code, with a search for lower electronic states, 2 runs (160 to 172 atoms): 82 to 83 s each on one H200.", "r²SCAN+rVV10 single point in our DFT code, with a search for lower electronic states, 2 runs (160 to 172 atoms): 465 to 651 s each on 32 vCPUs (Intel Xeon).", "HSE06-D3(BJ) single point in our DFT code, with a search for lower electronic states (160 atoms): 25 s on one H200.", "r²SCAN+rVV10 force constants by finite differences in our DFT code, 2 runs (160 to 172 atoms): 456 to 1,600 s each on 16 vCPUs (AMD EPYC).", "r²SCAN+rVV10 force constants by finite differences in our DFT code (12 atoms): 285 s on 8 vCPUs (AMD EPYC)."]}